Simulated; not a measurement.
{"formula": "MoFeRhPt", "space_group": "I-4m2", "property": "relaxed structure and formation energy", "method": {"name": "r²SCAN", "program": "dft", "known_error": "On magnetic metals in our tests, it missed measured formation enthalpies by 0.08 eV per atom and volumes by 2% on average. Its competing phases and elements may have used any of our builds. Put on one zero, their energies agreed within 0.13 meV per atom in nine of ten, but about one magnetic run in fifty ended in another state."}, "notes": ["A learned potential took the relaxation's first steps, and DFT finished it. No distortion of lower symmetry was looked for, except any that an order of spins or orbitals brings, so the crystal may be unstable against one.", "The values with spin–orbit coupling rest on a further run, with no atom moved and the spins started along c. All the others leave it out.", "The hull is built from a list of measured and predicted phases of these elements, in the same method. Most of those were relaxed by a learned potential and then loosely by DFT, which in a few left the potential's cell as it was.", "In our tests the cohesive energies of 22 transition metals missed by 0.4 eV per atom on average, and a compound carries its elements' errors in proportion.", "The states at the Fermi level are averaged over about 0.1 eV.", "Our list of phases has no other structure of this formula, so none was compared.", "r²SCAN puts the magnetic metals Cr, Fe and Co too low in energy beside many of their compounds, so one that has been made can seem unstable, most of all where that element is among its competing phases. In our tests, the formation energies of CoSb, Co₂P, Zr₂Co, HfCo₂, FeGe, FeSi and Cr₃Si lay about 0.1 to 0.2 eV per atom above measured ones, but those of Pt's alloys with Cr or Fe (CrPt₃, FePt, FePt₃ and Fe₃Pt) lay about as far below.", "r²SCAN can give a metal moments that are too large, or that the real one lacks, and can choose the wrong order."], "structure": {"cell": {"a": 3.838, "c": 7.672}, "sites": [["Mo", "2a", 0, 0, 0], ["Fe", "2b", 0, 0, 0.5], ["Rh", "2c", 0, 0.5, 0.25], ["Pt", "2d", 0, 0.5, 0.75]], "relaxed_in": "r²SCAN", "before_relaxation": {"source": "a calculated one from the Alexandria database", "space_group": "I-4m2", "cell": {"a": 3.849, "c": 7.729}, "sites": [["Mo", "2a", 0, 0, 0], ["Fe", "2b", 0, 0, 0.5], ["Rh", "2c", 0, 0.5, 0.25], ["Pt", "2d", 0, 0.5, 0.75]]}}, "values": {"formation_energy_eV_per_atom": -0.248, "energy_above_hull_meV_per_atom": 43, "cohesive_energy_eV_per_atom": 5.6, "band_gap_eV": 0.0, "states_at_fermi_level_per_eV_per_atom": 0.53, "unenhanced_sommerfeld_coefficient_mJ_per_K2_per_mol_of_atoms": 1.24, "density_g_per_cm3": 13.22, "volume_Å3_per_atom": 14.12, "magnetic_order": "ferrimagnetic", "kind_of_order_is_decided_in_this_method": true, "net_moment_μB_per_formula_unit": 2.49, "formation_energy_with_spin_orbit_eV_per_atom": -0.246, "band_gap_with_spin_orbit_eV": 0.0, "states_at_fermi_level_with_spin_orbit_per_eV_per_atom": 0.53, "dimensions_of_bonding": 3, "is_polar": false, "nearest_neighbours_Å": {"Fe–Rh": 2.71, "Mo–Pt": 2.71, "Mo–Rh": 2.71}, "neighbours": {"Mo": "4 Rh at 2.71 Å, 4 Pt at 2.71 Å and 4 Fe at 2.71 Å [cuboctahedron]", "Fe": "4 Rh at 2.71 Å, 4 Pt at 2.71 Å and 4 Mo at 2.71 Å [cuboctahedron]", "Rh": "4 Mo at 2.71 Å, 4 Fe at 2.71 Å and 4 Pt at 2.71 Å [cuboctahedron]", "Pt": "4 Mo at 2.71 Å, 4 Fe at 2.71 Å and 4 Rh at 2.71 Å [cuboctahedron]"}, "shortest_distances_of_other_pairs_Å": {"Mo–Mo": 3.84, "Fe–Fe": 3.84, "Rh–Rh": 3.84, "Pt–Pt": 3.84}, "lowest_mixture_of_other_formulas": [{"formula": "FeRh", "space_group": "Pm-3m", "share_of_atoms": 0.5, "formation_energy_eV_per_atom": -0.235, "structure_is_from": "the Materials Project"}, {"formula": "MoPt", "space_group": "Pmma", "share_of_atoms": 0.5, "formation_energy_eV_per_atom": -0.348, "structure_is_from": "the Materials Project"}], "energy_above_that_mixture_meV_per_atom": 43}, "notes_on_the_results": {"notes": ["The formation energy is relative to bcc Mo, ferromagnetic bcc Fe, fcc Rh and fcc Pt."]}, "run_times": {"relaxation_and_ground_state": ["The learned potential PET-OMat, first guess at the structure, which DFT may not use (4 atoms): 56 s on 4 vCPUs (AMD EPYC).", "r²SCAN single point, 2 runs (4 atoms, spin-polarised): 12 s (147 k-points) and 27 s (800 k-points, light settings) on 4 vCPUs (AMD EPYC).", "r²SCAN relaxation (4 atoms, 800 k-points, spin-polarised, 5 steps): 24 s on 4 vCPUs (AMD EPYC).", "r²SCAN relaxation, 4 runs (spin-polarised): from 14 s (8 atoms, 384 k-points, 4 steps) to 24 s (8 atoms, 810 k-points, 3 steps) on 16 vCPUs (AMD EPYC), summing to 81 s.", "r²SCAN single point, 9 runs: from 8 s (4 atoms, 800 k-points, light settings) to 51 s (8 atoms, 810 k-points, spin-polarised) on 4 vCPUs (AMD EPYC), summing to 3.4 min.", "r²SCAN single point, 2 runs (spin-polarised, light settings): 14 s (8 atoms, 500 k-points) and 23 s (16 atoms, 256 k-points) on 16 vCPUs (AMD EPYC).", "r²SCAN single point with band energies (4 atoms, 3,456 k-points, bands at 301 k-points, spin-polarised): 19 s on 16 vCPUs (AMD EPYC).", "r²SCAN single point with density of states (4 atoms, 15×15×15 k-mesh, spin-polarised): 18 s on 16 vCPUs (AMD EPYC).", "r²SCAN+SOC single point with density of states (4 atoms, 15×15×15 k-mesh): 42 s on 16 vCPUs (AMD EPYC).", "Together these used 74 vCPU-minutes."]}}